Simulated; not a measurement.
{"reaction": "[Ca(H₂O)₈]²⁺ + Br⁻ ⇌ [CaBr(H₂O)₆]⁺ + 2 H₂O", "what": "Binding of Br⁻, to give Ca(II) with 1 × bromide, at a net charge of +1", "ligand": {"name": "bromide", "as_a_neutral_molecule": "HBr", "SMILES_without_its_movable_protons,_and_with_its_donors_numbered": "[Br-:1]"}, "about": "An equilibrium in water at 25 °C and infinite dilution, of the sort that decides what wet etches, cleans and polishes dissolve and keep in solution. A complex here has one central atom, and is given in its lowest form found, with whatever number of bound waters that has. Ions and ligands are crossed to fill series, so many of these species would really precipitate, polymerise or react further, or form too slowly to be seen, and none of that is considered.", "series": ["Binding of Br⁻, to give M(II) with 1 × bromide, at a net charge of +1", "Binding of L, with a charge of −1, to give Ca(II) with 1 × L, at a net charge of +1", "Binding of Br⁻, to give Ca(II) with n × bromide, at a net charge of +2 − n"], "method": {"solvent": "There are two models of the water, both inside a continuum. The fuller one gives each solute 12 explicit outer waters, beyond any that are bound to its centre. The other has no outer waters. The continuum has no hydrogen bonds, and hydrates small or highly charged ions too weakly, so without outer waters a reaction that neutralises charge is often too favourable by many powers of ten.", "structures": "The learned potential OrbMol-v2, with a cheap continuum and corrections from DFT, searched the number of bound waters, the donors, the protons' places, the shape and the conformation. The lowest forms were then relaxed in B3LYP-D4 by PySCF, in C-PCM water with SMD's radii, with def2-SVP on H to F, def2-TZVP on heavier atoms (less the main groups' f functions), and diffuse functions on N, chalcogens and halogens. They were ranked by their free energy in ωB97M-V, the main method, less 8 kJ/mol for each bound water, which is our estimate of its gain from outer waters. The lowest was given outer waters, as were any close second and any likely form with one or two more bound waters, which may last only among outer ones. The lowest of those was then taken, by that method and the potential's vibrations, or by DFT's own where those were in doubt. It's used in every method. The model with no outer waters uses the form from which that cluster was begun, which needn't be its own lowest. Except under its clusters, a species is described below as it is with no outer waters.", "outer_waters": "The learned potential searched about 250 arrangements of the outer waters on that form, and B3LYP-D4 relaxed the whole of the likeliest cluster in which the solute keeps its protons and ligands. Its vibrations are from one-sided differences of DFT's forces, less the potential's estimate of their anharmonic error. A solute X has the chemical potential of X(H₂O)₁₂, less that of (H₂O)₁₂ at a twelfth of the liquid's concentration. One minimum so stands for the liquid's many arrangements. Bound waters may come off as it relaxes, which leaves more than 12 outer ones, and those further ones are subtracted at water's own chemical potential. The solute's conformation isn't searched again among the waters, so it may keep an inner hydrogen bond that they would really open. A free ligand, or an ion with only water's ligands, usually has the mean of two or three independent searches. Any CCSD(T) value with outer waters is ωB97M-V's, plus what CCSD(T) changes in the reaction without them, in which each proton is for this counted as H₃O⁺ less H₂O. There is none if a species has another form among the waters.", "free_energies": "All methods share the terms for nuclear motion: a rigid rotor with B3LYP-D4's unscaled harmonic vibrations, from differences of its forces, with Grimme's free-rotor entropy for modes under about 100 cm⁻¹. Small imaginary wavenumbers, which waters' nearly free turns often give, count as real. The terms include the spin's multiplicity and the symmetry number, which for a complex and its clusters is that of its donors on the nearest ideal polyhedron, halved if it's chiral and its ligand isn't. A linear complex has the whole molecule's, if that is larger. Other forms, conformers and orbital degeneracy aren't counted. Solutes are at 1 mol/L, and water is the pure liquid.", "energies": "Final energies are single points by PySCF, in the def2-TZVPD basis with density fitting, in SMD's continuum of water at 25 °C, with SMD18's radii for Br and I and at least 2 Å for each metal. Elements past Kr have def2's scalar-relativistic core potentials, and there is no other relativity, no spin–orbit coupling and no counterpoise correction. The second continuum is C-PCM, with 1.2 times the van der Waals radii (1.32 Å for H, and at least 2.4 Å for metals) and no surface tensions. The values in a vacuum are on the same structures. There most ions with two or more negative charges don't bind their last electrons, which only the basis holds in.", "water": "With outer waters, a water molecule's chemical potential is the step from (H₂O)₁₂ to (H₂O)₁₃, by the means of about 16 searches of each. Without them, it's that of one molecule in the continuum, at 55.34 mol/L.", "properties": "Charges, spins and Wiberg's bond orders are of ωB97M-V's orbitals in SMD, in intrinsic atomic orbitals that are built on the free atoms' Hartree–Fock orbitals. The frontier levels are that calculation's too, where the lowest empty one is often a diffuse state, and the dipole is about the centre of mass.", "tests": "Of 464 species that were searched again with twice the starts, 13 came out over 14 kJ/mol lower with outer waters, which is 2.5 powers of ten in a constant, and 13 as much higher. The largest fall was 25 kJ/mol. Of 925 searches of outer waters on ions that had several, 1 ended over 25 kJ/mol above their middle one, or the lower of two. Such a stray is left out, but wouldn't be noticed in a complex with a ligand, which nearly always has only one. In 189 reactions with no outer waters, ωB97M-V/def2-QZVPPD was 2.9 kJ/mol from the main method on average (4.2% of their free energies' mean size). In 189 reactions with no outer waters, ωB97M-V by Psi4 was 0.9 kJ/mol from the main method on average (1.3% of their free energies' mean size).", "runs": "The runs below include those on rival forms, whose warnings needn't apply to the forms that are used."}, "results": [{"model": "with 12 outer waters", "equation": "[Ca(H₂O)₈]²⁺ + Br⁻ ⇌ [CaBr(H₂O)₆]⁺ + 2 H₂O", "known_error": "Against 553 binding constants that were measured, or follow from measured constants, ωB97M-V's values with 12 outer waters were 2.5 powers of ten off on average (50% of their mean size), with a mean error of +1.8. The other methods' average misses were: PBE0-D3(BJ) 3.3, r²SCAN-D4 2.9, CCSD(T) 2.5 (on 131). Between like-charged cases that differ only in the ion or the ligand, the 2741 changes were off by 67% of their measured mean size, and 92% of the 1754 of a power of ten or more had the right sign. Within one oxidation state, the 2708 changes were off by 67% of their measured mean size, and 92% of the 1736 of a power of ten or more had the right sign. The check of ωB97M-V, whose marks were 2 powers of ten, 50% and 85%, was missed. For the 270 with a ligand that we class, like this one, as binding by one donor, the mean error was +0.3, with a standard deviation of 1.9. For the 137 with this case's charges, the mean error was +1.3, with a standard deviation of 2.0. For the 14 with this ion, the mean error was +2.7, with a standard deviation of 3.2. For the 9 with this ligand, the mean error was −0.7, with a standard deviation of 1.3.", "scatter": "Independent searches of one solute's outer waters scatter by about 6 kJ/mol, which here is a standard deviation of about 1.4 in the value.", "log₁₀ K of binding": {"ωB97M-V": -2.4, "PBE0-D3(BJ)": 0.2, "r²SCAN-D4": -2.4}, "agreement": "The 3 methods differ in sign, and span 2.6, or 108% of ωB97M-V's value. They share the structures and the model of the water, whose errors aren't in that spread."}, {"model": "with no outer waters", "equation": "[Ca(H₂O)₉]²⁺ + Br⁻ ⇌ [CaBr(H₂O)₆]⁺ + 3 H₂O", "known_error": "Against 553 binding constants that were measured, or follow from measured constants, ωB97M-V's values with no outer waters were 9.3 powers of ten off on average (185% of their mean size), with a mean error of +9.3. The other methods' average misses were: PBE0-D3(BJ) 10.0, r²SCAN-D4 10.1, LC-ωPBE-D3(BJ) 10.4, CCSD(T) 9.1 (on 188). Between like-charged cases that differ only in the ion or the ligand, the 2741 changes were off by 121% of their measured mean size, and 93% of the 1754 of a power of ten or more had the right sign. Within one oxidation state, the 2708 changes were off by 120% of their measured mean size, and 93% of the 1736 of a power of ten or more had the right sign. The check of ωB97M-V, whose marks were 2 powers of ten, 50% and 85%, was missed. For the 270 with a ligand that we class, like this one, as binding by one donor, the mean error was +6.9, with a standard deviation of 5.1. For the 137 with this case's charges, the mean error was +7.7, with a standard deviation of 4.2. For the 14 with this ion, the mean error was +9.7, with a standard deviation of 5.2. For the 9 with this ligand, the mean error was +8.0, with a standard deviation of 1.6.", "log₁₀ K of binding": {"ωB97M-V": 6.1, "PBE0-D3(BJ)": 7.6, "r²SCAN-D4": 5.6, "LC-ωPBE-D3(BJ)": 8.3}, "agreement": "The 4 methods agree in sign, and span 2.7, or 44% of ωB97M-V's value. They share the structures and the model of the water, whose errors aren't in that spread.", "in_another_continuum": {"ωB97M-V in C-PCM": 3.1}}], "free_energy's_parts_kJ_per_mol": {"ωB97M-V energy in a vacuum": -617.6, "ωB97M-V SMD solvation": 643.8, "B3LYP-D4 nuclear motion, with spin and symmetry": -61.1, "total with no outer waters": -34.9, "ωB97M-V change to the model with outer waters": 48.6, "total with 12 outer waters": 13.7}, "species": [{"species": "[Ca(H₂O)₉]²⁺", "spin": "singlet", "coordination_number": 9, "shape": "tricapped trigonal prismatic", "bonds_to_the_centre": [{"donor": "H₂O", "B3LYP-D4_lengths_Å": [2.472, 2.479, 2.487, 2.487, 2.497, 2.512, 2.567, 2.656, 2.677], "ωB97M-V_bond_orders": [0.06, 0.06, 0.05, 0.06, 0.05, 0.05, 0.04, 0.04, 0.04]}], "ωB97M-V_charges_e": {"Ca": 1.75, "H₂O, on average": 0.03}, "most_positive_proton": {"on": "O", "ωB97M-V_charge_e": 0.421, "B3LYP-D4_bond_length_Å": 0.97}, "ωB97M-V_levels_eV": {"highest filled": -11.918, "lowest empty": 0.294}, "ωB97M-V_dipole_D": 3.21, "ωB97M-V_SMD_solvation_energy_kJ_per_mol": -825.2, "B3LYP-D4_zero_point_energy_kJ_per_mol": 558.8, "symmetry_number": 6, "searched": {"relaxations by the learned potential": 264, "constitutions ranked by DFT": 12, "forms that DFT began to relax": 6}, "other_forms": [{"form": "[Ca(H₂O)₈]²⁺", "spin": "singlet", "shape": "square antiprismatic", "donors": {"H₂O": 8}, "free_energy_above_it_with_no_outer_waters_kJ_per_mol": {"ωB97M-V": -18.5, "PBE0-D3(BJ)": -20.8, "r²SCAN-D4": -16.7, "LC-ωPBE-D3(BJ)": -23.5}}, {"form": "[Ca(H₂O)₇]²⁺", "spin": "singlet", "shape": "pentagonal bipyramidal", "donors": {"H₂O": 7}, "free_energy_above_it_with_no_outer_waters_kJ_per_mol": {"ωB97M-V": -15.8, "PBE0-D3(BJ)": -21.1, "r²SCAN-D4": -13.0, "LC-ωPBE-D3(BJ)": -25.9}}], "forms_compared_with_outer_waters": {"about": "Each is from its own search, and as DFT left it. Their free energies are by ωB97M-V and the learned potential's vibrations, and are unsure by about 10 kJ/mol. ", "forms": [{"form": "[Ca(H₂O)₈]²⁺", "spin": "singlet", "shape": "dodecahedral", "donors": {"H₂O": 8}, "free_energy_kJ_per_mol": 0}, {"form": "[Ca(H₂O)₈]²⁺", "spin": "singlet", "shape": "square antiprismatic", "donors": {"H₂O": 8}}]}, "its_clusters_with_outer_waters": [{"its_form_in_this_cluster": {"form": "[Ca(H₂O)₈]²⁺", "spin": "singlet", "shape": "dodecahedral", "donors": {"H₂O": 8}}, "hydrogen_bonds_given_to_the_outer_waters": 13, "hydrogen_bonds_taken_from_them": 6, "ωB97M-V_charge_on_them_e": 0.41, "B3LYP-D4_bonds_to_the_centre_Å": {"H₂O": [2.457, 2.47, 2.472, 2.488, 2.489, 2.501, 2.555, 2.726]}, "ωB97M-V_chemical_potential_less_that_with_no_outer_waters_kJ_per_mol": 3.6}, {"its_form_in_this_cluster": {"form": "[Ca(H₂O)₈]²⁺", "spin": "singlet", "shape": "square antiprismatic", "donors": {"H₂O": 8}}, "hydrogen_bonds_given_to_the_outer_waters": 13, "hydrogen_bonds_taken_from_them": 5, "ωB97M-V_charge_on_them_e": 0.48, "B3LYP-D4_bonds_to_the_centre_Å": {"H₂O": [2.448, 2.454, 2.456, 2.528, 2.542, 2.543, 2.567, 2.571]}, "ωB97M-V_chemical_potential_less_that_with_no_outer_waters_kJ_per_mol": 7.1}]}, {"species": "Br⁻", "spin": "singlet", "ωB97M-V_most_negative_donor's_charge_e": -1.0, "ωB97M-V_levels_eV": {"highest filled": -8.432, "lowest empty": 1.622}, "ωB97M-V_dipole_D": 0.0, "ωB97M-V_SMD_solvation_energy_kJ_per_mol": -253.0, "B3LYP-D4_zero_point_energy_kJ_per_mol": 0.0, "symmetry_number": 1, "its_clusters_with_outer_waters": [{"hydrogen_bonds_given_to_the_outer_waters": 0, "hydrogen_bonds_taken_from_them": 4, "ωB97M-V_charge_on_them_e": -0.25, "ωB97M-V_chemical_potential_less_that_with_no_outer_waters_kJ_per_mol": -22.8}, {"hydrogen_bonds_given_to_the_outer_waters": 0, "hydrogen_bonds_taken_from_them": 5, "ωB97M-V_charge_on_them_e": -0.27, "ωB97M-V_chemical_potential_less_that_with_no_outer_waters_kJ_per_mol": -19.4}, {"hydrogen_bonds_given_to_the_outer_waters": 0, "hydrogen_bonds_taken_from_them": 4, "ωB97M-V_charge_on_them_e": -0.24, "ωB97M-V_chemical_potential_less_that_with_no_outer_waters_kJ_per_mol": -23.0}]}, {"species": "[CaBr(H₂O)₆]⁺", "spin": "singlet", "coordination_number": 7, "shape": "capped octahedral", "opposite_each_other": ["H₂O and H₂O", "H₂O and H₂O", "H₂O and H₂O"], "bonds_to_the_centre": [{"donor": "Br", "B3LYP-D4_lengths_Å": [3.067], "ωB97M-V_bond_orders": [0.1]}, {"donor": "H₂O", "B3LYP-D4_lengths_Å": [2.402, 2.412, 2.413, 2.415, 2.42, 2.426], "ωB97M-V_bond_orders": [0.06, 0.06, 0.06, 0.06, 0.06, 0.06]}], "ωB97M-V_charges_e": {"Ca": 1.75, "Br": -0.88, "H₂O, on average": 0.02}, "most_positive_proton": {"on": "O", "ωB97M-V_charge_e": 0.429, "B3LYP-D4_bond_length_Å": 0.969}, "ωB97M-V_levels_eV": {"highest filled": -9.231, "lowest empty": 0.339}, "ωB97M-V_dipole_D": 17.78, "ωB97M-V_SMD_solvation_energy_kJ_per_mol": -342.1, "B3LYP-D4_zero_point_energy_kJ_per_mol": 370.9, "symmetry_number": 3, "searched": {"relaxations by the learned potential": 132, "constitutions ranked by DFT": 6, "forms that DFT began to relax": 6}, "other_forms": [{"form": "[CaBr(H₂O)₅]⁺", "spin": "singlet", "shape": "octahedral", "donors": {"Br": 1, "H₂O": 5}, "free_energy_above_it_with_no_outer_waters_kJ_per_mol": {"ωB97M-V": -0.3, "PBE0-D3(BJ)": -2.6, "r²SCAN-D4": 1.3, "LC-ωPBE-D3(BJ)": -5.8}}], "B3LYP-D4_harmonic_wavenumbers_cm⁻¹": "62i 22 26 49 68 74 80 85 87 92 96 108 111 116 128 144 148 156 178 186 195 221 227 253 279 287 291 296 312 317 370 379 386 405 415 450 1545 1551 1556 1573 1573 1578 3719 3734 3740 3769 3769 3774 3824 3829 3830 3847 3847 3853", "B3LYP-D4_atoms_Å": "Ca 0.000 0.000 0.000; Br -2.396 0.947 1.665; O 2.251 0.839 -0.032; O 1.122 -2.137 -0.063; O 0.490 -0.174 -2.364; O 0.648 -0.080 2.336; O -0.619 2.169 -0.857; O -1.820 -1.486 -0.544; H 2.732 1.182 0.736; H 0.002 0.321 -3.039; H -1.999 -1.871 -1.416; H -1.245 2.628 -0.272; H 1.162 -0.792 2.749; H 2.032 -2.267 0.246; H -0.139 0.042 2.894; H -2.675 -1.169 -0.210; H 0.668 -2.976 0.113; H -0.018 2.850 -1.196; H 0.723 -1.018 -2.781; H 2.703 1.202 -0.809", "its_clusters_with_outer_waters": [{"hydrogen_bonds_given_to_the_outer_waters": 9, "hydrogen_bonds_taken_from_them": 7, "ωB97M-V_charge_on_them_e": 0.27, "B3LYP-D4_bonds_to_the_centre_Å": {"Br": [3.283], "H₂O": [2.387, 2.388, 2.408, 2.469, 2.474, 2.477]}, "ωB97M-V_chemical_potential_less_that_with_no_outer_waters_kJ_per_mol": 5.1}], "the_first_cluster's_B3LYP-D4_atoms_Å": "Ca 0.000 0.000 0.000; Br -2.343 1.567 1.684; O 1.941 1.057 0.902; O 1.577 -1.886 -0.269; O 1.054 0.110 -2.230; O -0.158 -1.258 2.047; O -0.847 2.027 -1.144; O -1.712 -1.407 -0.888; H 1.932 1.710 1.644; H 0.472 0.419 -2.962; H -2.094 -1.235 -1.789; H -1.624 2.299 -0.624; H 0.769 -1.377 2.359; H 2.053 -2.160 0.530; H -0.622 -0.908 2.843; H -2.483 -1.516 -0.276; H 1.066 -2.683 -0.555; H -0.222 2.799 -1.104; H 1.466 -0.713 -2.533; H 2.467 1.472 0.179; O 1.441 0.754 4.735; H 1.792 0.958 5.615; H 1.566 1.574 4.197; O 2.871 2.105 -1.438; H 2.361 1.410 -1.909; H 3.756 2.165 -1.870; O -0.111 4.158 1.671; H 0.274 4.140 0.766; H -0.815 3.479 1.654; O -0.256 -3.763 -1.042; H -0.888 -3.005 -1.055; H -0.213 -4.076 -1.959; O -0.975 1.203 -3.723; H -0.962 1.880 -4.416; H -1.075 1.679 -2.863; O 1.002 3.978 -0.901; H 1.783 3.412 -1.131; H 1.005 4.718 -1.526; O -1.177 -0.083 4.356; H -1.597 0.620 3.825; H -0.284 0.269 4.580; O 2.516 -1.021 2.829; H 2.582 -0.371 2.102; H 2.251 -0.471 3.600; O -3.653 -1.474 1.028; H -4.574 -1.454 0.725; H -3.471 -0.561 1.333; O 1.815 2.820 2.988; H 1.105 3.394 2.591; H 2.585 3.395 3.116; O 5.360 2.362 -2.577; H 5.332 2.492 -3.538; H 5.920 1.579 -2.455; O -2.687 -0.897 -3.359; H -2.112 -0.142 -3.631; H -2.475 -1.614 -3.976"}], "run_times": ["a search by a learned potential (OrbMol-v2, with a cheap continuum), with single points by B3LYP-D4 in C-PCM water in PySCF, 2 runs (3 to 28 atoms): 18 to 263 s each on 8 vCPUs (AMD EPYC).", "relaxation of the likeliest forms by B3LYP-D4 in C-PCM water, in PySCF, 3 runs (22 to 28 atoms): 233 to 1,302 s each on 8 vCPUs (AMD EPYC).", "a search by a learned potential (OrbMol-v2, with a cheap continuum), with single points and forces by B3LYP-D4 in C-PCM water in PySCF, 2 runs (26 to 28 atoms): 265 to 341 s each on 8 vCPUs (AMD EPYC).", "relaxation of the likeliest forms by B3LYP-D4 in C-PCM water, in PySCF (3 atoms): 17 s on 4 vCPUs (AMD EPYC).", "vibrations by B3LYP-D4 in C-PCM water, in PySCF (3 atoms): 5 s on 4 vCPUs (AMD EPYC).", "def2-TZVPD single points in PySCF, in four functionals in SMD water, and in ωB97M-V also in C-PCM and a vacuum, 9 runs (1 to 28 atoms): 11 to 1,006 s each on 4 vCPUs (AMD EPYC, Intel Xeon).", "vibrations by B3LYP-D4 in C-PCM water, in PySCF, 6 runs (17 to 28 atoms): 288 to 791 s each on 16 vCPUs (AMD EPYC, Intel Xeon).", "a search of outer waters by a learned potential (OrbMol-v2, with a cheap continuum), 9 runs (37 to 64 atoms): 426 to 1,670 s each on 32 vCPUs (AMD EPYC).", "relaxation with outer waters by B3LYP-D4 in C-PCM water, in PySCF, 9 runs (37 to 64 atoms): 309 to 1,506 s each on 16 vCPUs (AMD EPYC, Intel Xeon).", "def2-TZVPD single points in PySCF, in three functionals in SMD water, 5 runs (56 to 64 atoms): 594 to 1,053 s each on 32 vCPUs (AMD EPYC).", "vibrations with outer waters by B3LYP-D4 in C-PCM water, in PySCF, 12 runs (37 to 64 atoms): 790 to 3,327 s each on 32 vCPUs (AMD EPYC, Intel Xeon).", "single point by B3LYP-D4 in C-PCM water, in PySCF (1 atoms): 13 s on 4 vCPUs (AMD EPYC).", "def2-TZVPD single points in PySCF, in three functionals in SMD water, 3 runs (37 atoms): 606 to 923 s each on 8 vCPUs (AMD EPYC).", "a search for forms with more bound waters by a learned potential (OrbMol-v2, with a cheap continuum), with single points by B3LYP-D4 in C-PCM water in PySCF (23 atoms): 84 s on 8 vCPUs (AMD EPYC)."]}